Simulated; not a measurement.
{"formula": "Ca2Al3O6F", "space_group": "P-1", "property": "band gap", "method": {"name": "HSE06, without phonons or spin–orbit coupling, but for the values that name the coupling", "program": "dft"}, "notes": ["HSE06's band edges were sought on its k-mesh, at points where the ground state's bands lie at or near their edges, and where its own levels pointed to a narrower gap. So a place that symmetry doesn't fix is usually taken from those bands, and is only rough.", "Coordinates of k are in the reciprocal axes of the conventional cell."], "values": {"band_gap_eV": 6.31, "gap_type": "indirect, but nearly direct", "valence_top_at": "near k = (−0.29, 0.14, 0.09)", "conduction_bottom_at": "Γ", "least_direct_gap_eV": 6.32, "least_direct_gap_at": "Γ", "band_gap_with_spin_orbit_eV": 6.31}, "structure": {"cell": {"a": 6.975, "b": 10.222, "c": 10.242, "alpha": 114.59, "beta": 103.24, "gamma": 103.44}, "sites": [["Ca", "2i", 0.1645, 0.3674, 0.4028], ["Ca", "2i", 0.1895, 0.9718, 0.33], ["Ca", "2i", 0.2172, 0.0013, 0.9912], ["Ca", "2i", 0.2393, 0.4021, 0.0301], ["Al", "2i", 0.0049, 0.453, 0.7621], ["Al", "2i", 0.236, 0.2313, 0.6915], ["Al", "2i", 0.3374, 0.6756, 0.7254], ["Al", "2i", 0.3348, 0.9479, 0.6793], ["Al", "2i", 0.3951, 0.7296, 0.0469], ["Al", "2i", 0.4474, 0.6942, 0.4536], ["O", "2i", 0.0286, 0.2806, 0.7427], ["O", "2i", 0.1098, 0.5092, 0.6466], ["O", "2i", 0.1391, 0.5916, 0.9575], ["O", "2i", 0.1611, 0.0393, 0.6518], ["O", "2i", 0.2303, 0.8214, 0.7434], ["O", "2i", 0.2491, 0.5389, 0.2812], ["O", "2i", 0.2911, 0.2504, 0.5411], ["O", "2i", 0.404, 0.8671, 0.5195], ["O", "2i", 0.4149, 0.9194, 0.1669], ["O", "2i", 0.4511, 0.6279, 0.5863], ["O", "2i", 0.4573, 0.3483, 0.8643], ["O", "2i", 0.4882, 0.2592, 0.0874], ["F", "2i", 0.0343, 0.1547, 0.9564], ["F", "2i", 0.1393, 0.1295, 0.2101]], "relaxed_in": "r²SCAN", "starting_structure": "a calculated one from the Materials Project"}, "ground_state": {"method": "r²SCAN", "program": "dft", "energy_above_hull_meV_per_atom": 10, "band_gap_eV": 5.27, "magnetic_order": "none"}, "notes_on_the_results": {"notes": ["At their nearest, the two edges' k-points lie 0.26 Å⁻¹ apart.", "Spin–orbit coupling doesn't change the gap in r²SCAN on this structure, and so is taken not to change HSE06's."], "on_the_method": {"known_error": "In our tests on 19 crystals other than halides to which it gave over 6 eV, HSE06 missed the measured gap, mostly an edge of absorption, by 0.65 eV on average, and was usually too narrow."}}, "run_times": {"this_property": ["HSE06 single point with band energies (48 atoms, 12 k-points, bands at 7 k-points): 35 s on 32 vCPUs (AMD EPYC).", "r²SCAN+SOC single point with band energies (48 atoms, 16 k-points, with a search for the band edges over many further k-points): 58 s on 16 vCPUs (AMD EPYC).", "Together these used 34 vCPU-minutes.", "Of these, the runs added for a study of the band edges with spin–orbit coupling (methods run: r²SCAN+SOC) used 15 vCPU-minutes.", "A calculation may also rest on runs that weren't added for it."]}}